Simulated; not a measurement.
{"formula": "Y2Hf2O5Se2", "space_group": "I4/mmm", "property": "point defect", "of": {"defect": "Co on Hf's site"}, "method": {"name": "r²SCAN supercell at one k-point, searched from several starting structures in PBEsol, corrected for its size, and set against HSE06's band edges", "program": "VASP 6.6.1, with our DFT code for the band edges and the permittivity, and pydefect 0.10.1 for the correction", "known_error": "Twenty-nine levels of Ti to Cu, nearly all in tetrahedral semiconductors, were 0.2 eV from measured ones on average, but both in gaps of over 3.5 eV were 0.8 too high; formation energies were 0.5 eV off for Schottky and Frenkel pairs, nearly all in halides, and a like calculation of neutral oxygen vacancies was 0.8 eV off."}, "notes": ["Charges from +1 to −3 were calculated, in a supercell of 99 atoms whose images lie 11.8 Å apart. There, at one mean-value k-point, away from Γ, VASP relaxed 29 defect structures with PBEsol, and then, with r²SCAN, the best at each charge that the defect held. A relaxation stops, often at its first step in the second functional, once it is predicted to gain under 4 meV more in the first or 8 meV in the second, and that gain is counted. One that runs out of steps may have up to 50 meV left. The size correction (after Kumagai and Oba) uses a static permittivity of 13.2 to 16.7 by axis.", "The band edges are HSE06's, by our DFT code, 3.1 eV apart. Aligned by the mean electrostatic potential, HSE06's valence-band top lies 0.28 eV below r²SCAN's, and its conduction-band bottom 0.23 eV above r²SCAN's, whose gap is 2.60 eV with the supercell's settings. These values leave out spin–orbit coupling, which narrows the ground state's gap by 0.14 eV. Unless it is said below, a deep level stays put while those edges move, so its depth changes by that edge's shift.", "Only the nearest neighbours are listed, so longer bonds may be left out.", "The remaining notes are on the crystal's structure and ground state.", "The gap in r²SCAN is typically 20 to 30% too narrow, by our tests.", "With spin–orbit coupling a gap in r²SCAN is usually too narrow, so it needn't be nearer the real one than the gap without."], "caution": "Some of these results are doubtful; see the notes after them.", "structure": {"cell": {"a": 3.944, "c": 24.362}, "sites": [["Y", "4e", 0, 0, 0.3343], ["Hf", "4e", 0, 0, 0.0796], ["O", "2a", 0, 0, 0], ["O", "8g", 0, 0.5, 0.1031], ["Se", "4e", 0, 0, 0.2065]], "relaxed_in": "r²SCAN", "starting_structure": "a calculated one, made by putting other elements into a structure from the Materials Project or the Crystallography Open Database and relaxing it with the learned potential PET-OMat"}, "values": {"stable_charges": null, "transition_levels": null, "formation_energy_with_fermi_level_at_valence_band_top_eV": null, "formation_energy_with_fermi_level_in_mid_gap_eV": null}, "ground_state": {"method": "r²SCAN", "program": "our DFT code", "energy_above_hull_meV_per_atom": 35, "magnetic_order": "none"}, "notes_on_the_results": {"notes": ["The defect's levels aren't settled, since at a charge of −1 a run didn't finish or didn't settle.", "The study goes on without counting those runs of the defect, so none of the numbers below is settled. As the Fermi level rises through the gap, the defect's charge goes from 0 to −1, then −2. (0/−1) is shallow: no deeper state of its hole was found, and a hydrogen-like model with a calculated band mass of 0.76 free-electron masses binds it by roughly 0.044 eV. (−1/−2) lies 0.12 eV above the valence-band top and 2.98 eV below the conduction-band bottom.", "At a charge of −1, it has 5 O at 1.96 to 2.03 Å and 1 Se at 2.53 Å, where Hf had 5 O at 1.94 to 2.05 Å, and lies 0.3 Å off the site. At a charge of −2, with three unpaired electrons and 91% of the atoms' spin on one Co, it has 5 O at 1.91 to 2.16 Å, where Hf had 5 O at 1.94 to 2.05 Å.", "Formation energy, not settled: 1.92 eV with the Fermi level in mid-gap (4.85 eV at the valence-band top and −1.18 eV at the conduction-band bottom), under the conditions of growth that favour the defect most, with chemical potentials, counted from the elements at 0 K, of −1.01 eV for Co and −5.29 eV for Hf, in equilibrium with solid HfO₂ from the Materials Project, solid Y₂Se₃ from the Materials Project, solid Y₂O₂Se from the Materials Project and solid CoSe₂ from the Materials Project. Where the energy is below zero, the defect would form until it had moved the Fermi level. These energies put the crystal 35 meV per atom above its competing phases of other formulas, so it is taken as level with them, which narrows the chemical potentials' range or fixes them.", "At a charge of −1 and −3 at least one starting structure didn't settle, or rearranged the whole cell, and is left out. Where Co has a partly filled d or f shell, its levels are less sure, since r²SCAN misplaces such a shell."]}, "run_times": {"this_property": ["Our DFT code, HSE06 single point (11 atoms, 49 k-points): 27 s on 16 vCPUs (AMD EPYC).", "Our DFT code, r²SCAN single point with band energies (11 atoms, 144 k-points, bands at 4 k-points): 10 s on 4 vCPUs (AMD EPYC).", "Our DFT code, r²SCAN DFPT Γ-point phonons, permittivity and Born charges with their ground state (11 atoms, 100 k-points, further k-points of its own for the field's response): 35 s on 16 vCPUs (AMD EPYC).", "pydefect, finite-size charge corrections, 33 runs: 2 to 4 s each on 4 vCPUs (AMD EPYC), summing to 83 s.", "Its runs, timed or not, include those on the perfect crystal, and any on an element, but not those behind its hull of competing phases."]}}